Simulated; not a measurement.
{"material": "amorphous Ti₄₉Ge₃₄Al₁₇ oxide", "nominal_atomic_percent": {"Al": 5.83, "Ge": 11.66, "O": 65.69, "Ti": 16.81}, "how_its_cells_were_made": "The learned potential PET-MAD-S 1.6 cooled 6 melts of about 102 atoms (starting temperature 3200 to 3600 K) at 69 to 79 K/ps, with its pressure corrected to DFT's, to 45% of their starting temperature, and then to 300 K in a few ps. VASP, in r²SCAN+rVV10 without spin, then relaxed each glass's atoms and volume at 0 K. Springs kept the hot anions from pairing. So fast a quench leaves more disorder than a real glass has, and the composition may really crystallise or unmix.", "cell": "Number 3 of 6. One cell's values scatter about the glass's.", "atoms_in_the_cell": {"Al": 6, "Ge": 11, "O": 65, "Ti": 17}, "structure": {"method": "A learned potential's quench, last relaxed in r²SCAN+rVV10 by our DFT code.", "cubic_cell_side_angstrom": 10.501, "positions_angstrom": {"Al": [[3.07, 5.61, 8.81], [1.17, 10.05, 1.32], [2.49, 5.09, 3.34], [9.34, 0.35, 3.5], [9.64, 9.3, 6.45], [1.29, 3.94, 10.14]], "Ge": [[5.26, 7.36, 0.29], [5.72, 10.48, 6.32], [0.01, 6.54, 5.88], [7.04, 1.5, 1.72], [7.74, 9.2, 1.64], [10.02, 0.83, 9.0], [3.05, 1.62, 0.04], [2.11, 7.49, 1.64], [1.33, 3.96, 6.78], [8.95, 5.42, 10.31], [9.42, 3.37, 4.78]], "O": [[10.44, 3.09, 6.17], [4.25, 0.89, 6.52], [8.06, 9.47, 10.34], [10.34, 4.55, 0.27], [4.86, 3.05, 5.14], [8.83, 2.05, 9.18], [9.5, 9.92, 8.08], [9.45, 6.93, 9.55], [2.53, 8.92, 5.17], [6.52, 3.29, 7.49], [7.06, 2.89, 0.73], [8.53, 0.57, 1.84], [6.88, 1.14, 5.76], [9.37, 8.25, 1.55], [1.41, 4.43, 8.45], [6.0, 9.38, 7.7], [9.29, 5.66, 6.73], [8.78, 1.97, 4.0], [6.18, 10.5, 1.21], [8.37, 5.7, 1.45], [1.51, 2.35, 0.27], [1.16, 8.3, 0.35], [5.75, 6.9, 4.06], [3.14, 6.54, 4.08], [0.09, 10.43, 10.41], [3.5, 1.7, 8.85], [4.13, 7.61, 6.6], [2.86, 0.08, 0.92], [6.57, 6.18, 6.89], [5.76, 5.61, 0.9], [10.19, 10.13, 4.98], [5.72, 9.17, 5.13], [2.38, 9.71, 7.98], [2.11, 6.99, 8.4], [3.21, 0.89, 3.55], [4.33, 2.19, 1.08], [2.93, 4.69, 10.37], [6.31, 1.05, 9.13], [8.24, 8.35, 6.0], [1.3, 6.02, 2.24], [1.77, 8.89, 2.65], [4.79, 9.07, 10.24], [3.8, 4.46, 2.37], [4.39, 9.14, 3.0], [9.98, 4.55, 3.63], [7.87, 3.86, 5.49], [8.11, 6.63, 3.66], [7.99, 9.43, 3.47], [6.62, 7.67, 9.39], [3.73, 7.11, 1.26], [6.01, 1.52, 3.16], [2.14, 3.57, 4.18], [0.48, 0.4, 2.75], [0.88, 1.51, 8.16], [1.82, 0.99, 5.56], [6.54, 7.86, 1.62], [6.63, 4.18, 3.26], [2.73, 2.89, 6.7], [0.4, 8.05, 6.7], [7.93, 4.64, 9.1], [10.44, 7.14, 4.25], [5.2, 3.53, 9.51], [4.01, 4.8, 7.54], [1.44, 5.51, 5.94], [4.52, 6.61, 9.22]], "Ti": [[4.39, 0.17, 2.26], [6.51, 2.65, 4.64], [6.31, 9.74, 9.59], [2.43, 0.92, 7.41], [6.66, 5.81, 2.64], [4.52, 4.15, 0.82], [9.82, 8.52, 10.27], [7.25, 8.12, 4.57], [1.55, 10.17, 4.26], [4.63, 3.19, 7.79], [5.6, 7.37, 7.86], [2.35, 8.15, 7.12], [9.76, 6.16, 2.84], [7.7, 4.84, 7.18], [4.16, 7.86, 4.57], [3.15, 2.27, 4.83], [7.06, 2.67, 9.32]]}}, "density": {"method": "The volume that VASP's r²SCAN+rVV10 gave after the learned potential's quench.", "known_error": "It was 4% from the measured density (root mean square) in 45 oxide glasses and dense films.", "g_per_cm3": 4.04}, "thermal_conductivity": {"method": "Calculated by the harmonic theory of Allen and Feldman, in r²SCAN+rVV10 without spin, by our plane-wave PAW DFT code. That relaxed the cell's atoms again at its volume, to 0.003 eV/Å, and found its force constants by perturbation theory, at 500 eV and Γ. They were interpolated to 4×4×4 wavevectors, with the long-ranged forces of the Born charges. A mode's diffusivity sums its couplings to the others by the heat flux, and we gave that sum's delta function a Gaussian's standard deviation of 1.3 meV, which is four spacings of the lower half of the modes. The modes have Bose–Einstein statistics, and the structure is frozen at every temperature. Anharmonicity, the long free paths of sound waves, any electrons' heat and a film's interfaces are left out.", "known_error": "It usually reads low, and it failed its check on films. For about 55 bulk oxide glasses at room temperature, it gave a median 0.8 of the measured value, and 0.65 to 1.1 for eight in ten. About a quarter of those were measured as diffusivities, which we multiplied by our own heat capacities. For 19 oxide and nitride films the median was 0.8 too, but that range was 0.5 to 1.6, and it predicted the changes between one laboratory's films no better than assuming none. In–Zn and In–Ga–Zn oxides read 0.45 to 0.75, and no oxide of Hf or Zr could be checked. Other temperatures are nearly unchecked, and the cold values can be much lower still, as Si₃N₄'s was at 100 K.", "at_300_k_w_per_m_k": 1.05, "along_x_y_and_z_at_300_k_w_per_m_k": [1.03, 1.07, 1.04], "by_temperature_w_per_m_k": {"100 K": 0.494, "150 K": 0.708, "200 K": 0.859, "250 K": 0.969, "300 K": 1.05, "400 K": 1.15, "500 K": 1.21, "600 K": 1.25}}, "dielectric_response": {"method": "Perturbation theory in r²SCAN+rVV10 by our DFT code, on a shifted 2×2×2 mesh, with the ions' part from the harmonic modes at Γ. One soft mode can dominate that part in a cell.", "known_error": "These weren't themselves checked against measurements. In 356 oxide cells both constants were a median 2% above those of a method in VASP, whose static constant erred by about 25% against measured oxides. That one was 1.6 to 1.8 times too high for five of nine films with much La or Zr, and only 0.4 to 0.6 of the four highest measured constants, those of Nb₂O₅, SrTa₂O₆, LaLuO₃ and a bismuth borate.", "electronic_dielectric_constant": 4.19, "static_dielectric_constant": 15.0, "mean_born_charges_e": {"Al": 3.2, "Ge": 3.8, "O": -2.2, "Ti": 4.81}}, "run_times": ["r²SCAN+rVV10 relaxation, perturbation theory with a field and Allen–Feldman sums in our DFT code (99 atoms): 555 s on 16 vCPUs (AMD EPYC)."]}